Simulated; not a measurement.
{"material": "amorphous TiO₂", "defect": "interstitial Ti", "method": "These results are calculated by density functional theory, in the hybrid HSE06 unless a key names another functional. The film is modelled by 6 periodic cells, with no surface, which were chosen from 8 for a low energy and a wide gap. First the learned potential PET-MAD-S 1.6 quenched them from the melt at about 50 K/ps, with springs to keep hot anions from pairing. r²SCAN then aged each by keeping whichever of over 100 local disturbances lowered it, and r²SCAN+rVV10 relaxed it to zero stress. Plain r²SCAN then relaxed its atoms once more. Each site is a random hollow of a cell. The film only relaxes about the defect, and isn't melted or annealed with it. The search can move the defect by a bond or more, and to another place at each charge. Our plane-wave PAW DFT code relaxed each charge at fixed volume and spin, first in r²SCAN (500 eV) from distorted starts and from the neighbouring charges' structures, and then in HSE06 (450 eV) from the best of those, at Γ. Spin–orbit coupling and zero-point motion are left out. Charged cells have Kumagai and Oba's correction, and vertical levels that of Gake et al., both in our own code, with the film's dielectric constants from perturbation theory in r²SCAN, at Γ in one to three of its cells.", "known_error": "In our tests, mostly on vacancies, H and main-group guests in oxides and nitrides, a site's thermodynamic level in HSE06 moved by 0.05 eV in VASP at the same structures (root mean square), by 0.2 in a cell four times as large, and by 0.2 with 60% more starts, which moved a mean of six sites by 0.1. Most hardly moved, and a few by 1 eV or more. Those starts moved HSE06's vertical levels by 0.4 eV, and formation energies in both HSE06 and r²SCAN by 0.2, apart from two sites in Si₃N₄. Where we compared them, HSE06's gaps of such cells lay from about 1.5 eV under measured ones (SiO₂ and AlN) to about 1 over (Nb₂O₅), so whether a level near an edge is in a real film's gap isn't settled.", "check_against_measurements": "In HSE06, eleven vertical levels in amorphous oxides were 0.9 eV from measured absorption, photoemission and detrapping energies (root mean square), which misses our bar of 0.6, though an absorption also has the attraction that these leave out. The error in a change was 1.2 eV, against 2.1 for predicting none. HSE06's thermodynamic levels in two silicate glasses failed against redox potentials in melts: under 80% of pairs were in order, and changes were worse than predicting none. A melt compensates each charge and these cells don't, and the errors follow the defect's charge, by about 1 eV for each unit.", "definitions": "A level is the Fermi level at which two relaxed charges are equal in energy, whatever barrier lies between them. A vertical level keeps the atoms of its first charge, and has no attraction between electron and hole. Each method's edges are its own highest filled and lowest empty levels of the same cell with nothing added. They can be tail states, and they and the film's own traps can lie on the miscoordinated atoms that a fast quench leaves. U is the level at which a charge gains an electron less that at which it loses one. It is given only at sites where every carrier is on or beside the defect, so its mean needn't be the difference of the mean levels. A carrier counts as spread if under about half of it lies in a sphere of 15 atoms' volume. So small a cell can't hold a shallow, hydrogen-like state. A state with no unpaired electron is spin-restricted. Each method has its own state of each charge, which is the lowest that it found, except that one with a spread carrier has to be 0.7 eV lower to count, and one with a carrier trapped elsewhere 0.5 eV. Charges that weren't tried can be lower, as the film itself can trap further carriers. A bond is any contact within 0.45 Å of the covalent radii's sum that no third atom bridges at over 80°. Formation energies have the Fermi level at the method's own valence edge, and exchange atoms with ω-Ti. They leave out what the glass itself gained, where undoing the defect shows a gain. An atom's spin or share is that in its Voronoi cell.", "charges_tried": ["+4", "+3", "+2", "+1", "0"], "site": "2 of 6", "place_angstrom": [9.27, 7.91, 0.89], "the_host_cells_atoms_by_number_of_bonds_in_r2scan": {"O": {"2": 16, "3": 46, "4": 10}, "Ti": {"5": 8, "6": 26, "7": 2}}, "structure_before_relaxing_made_from_the_r2scan_host": {"lattice_angstrom": [[10.793, -0.065, -0.27], [-0.067, 10.968, -0.284], [-0.276, -0.288, 10.715]], "positions_angstrom": {"O1": [7.68, 6.9, 1.8], "O2": [7.91, 8.21, 5.47], "O3": [10.62, 1.47, -0.19], "O4": [2.48, 8.18, 9.56], "O5": [7.06, 0.1, 5.81], "O6": [9.34, 9.24, 10.44], "O7": [0.48, 2.34, 2.52], "O8": [8.64, 2.74, 4.87], "O9": [9.69, 10.28, 5.7], "O10": [10.11, 0.92, 4.14], "O11": [2.57, 9.88, 7.36], "O12": [8.84, 8.46, 7.78], "O13": [8.07, 4.98, 10.7], "O14": [4.33, 8.24, 6.93], "O15": [4.32, 9.82, 9.29], "O16": [4.97, 2.05, 4.67], "O17": [9.86, 8.01, 3.84], "O18": [8.25, 10.81, 8.24], "O19": [2.88, 0.3, 4.16], "O20": [3.62, 3.24, 7.32], "O21": [2.43, 6.11, 8.13], "O22": [8.29, 9.58, 2.93], "O23": [10.29, 6.23, 5.7], "O24": [3.7, 8.66, 4.06], "O25": [3.19, 6.56, 1.28], "O26": [7.42, 1.4, 3.32], "O27": [0.3, 3.58, 5.52], "O28": [8.16, 3.48, 1.76], "O29": [2.38, 2.29, 10.95], "O30": [8.43, 4.74, 6.47], "O31": [6.6, 2.62, 6.76], "O32": [1.12, 6.57, 0.01], "O33": [5.7, 4.17, 8.3], "O34": [7.05, 7.51, 9.61], "O35": [1.03, 5.68, 3.93], "O36": [1.36, 1.11, 6.26], "O37": [6.39, 9.19, 7.71], "O38": [5.96, 7.65, 3.84], "O39": [5.81, 10.2, 2.46], "O40": [5.01, 2.38, 9.98], "O41": [9.69, 2.17, 7.36], "O42": [9.18, 0.67, 1.75], "O43": [7.97, 2.4, 9.58], "O44": [7.0, 10.34, -0.1], "O45": [4.77, 6.48, 9.31], "O46": [5.75, 0.61, 8.55], "O47": [2.72, 3.16, 4.46], "O48": [0.59, 8.34, 7.14], "O49": [8.39, 5.83, 3.86], "O50": [1.73, 4.38, 1.92], "O51": [5.93, 4.85, 0.42], "O52": [4.22, 0.58, 0.74], "O53": [0.42, 10.17, 2.49], "O54": [2.4, 7.18, 5.72], "O55": [1.58, -0.3, 0.36], "O56": [0.13, 0.1, 8.54], "O57": [4.55, 3.57, 2.22], "O58": [5.46, 7.79, 1.02], "O59": [10.3, 5.99, 1.4], "O60": [1.02, 9.45, 4.84], "O61": [9.71, 6.04, 8.53], "O62": [3.93, 5.65, 4.1], "O63": [3.25, 9.34, 1.69], "O64": [4.84, 5.87, 6.65], "O65": [3.21, 4.57, 9.9], "O66": [4.19, 0.79, 6.79], "O67": [9.92, 4.03, 3.16], "O68": [1.45, 7.81, 3.03], "O69": [10.62, 3.69, 10.07], "O70": [6.11, 4.32, 4.86], "O71": [7.11, 6.44, 7.26], "O72": [6.73, 1.64, 0.95], "Ti73": [6.8, 1.71, 5.08], "Ti74": [9.37, 1.26, 8.88], "Ti75": [3.12, 1.49, 5.43], "Ti76": [2.88, 6.72, -0.52], "Ti77": [1.0, 2.9, 0.78], "Ti78": [0.69, 7.38, 4.84], "Ti79": [9.46, 4.66, 4.98], "Ti80": [4.55, 10.14, 7.52], "Ti81": [5.34, 11.38, 10.14], "Ti82": [0.75, 10.3, 6.89], "Ti83": [3.88, 4.9, 8.06], "Ti84": [4.17, 7.09, 5.09], "Ti85": [10.0, 9.93, 3.7], "Ti86": [7.85, 7.73, 3.62], "Ti87": [5.73, 7.37, 8.01], "Ti88": [4.15, 3.65, 0.41], "Ti89": [9.19, 2.19, 3.0], "Ti90": [4.51, 3.84, 3.96], "Ti91": [1.5, 6.31, 1.97], "Ti92": [8.02, 9.75, 6.44], "Ti93": [6.54, 4.63, 6.6], "Ti94": [3.15, 10.07, -0.01], "Ti95": [9.02, 6.75, 7.08], "Ti96": [10.62, 10.78, 0.53], "Ti97": [1.13, 3.84, 3.64], "Ti98": [7.22, 3.37, 0.14], "Ti99": [9.9, 5.3, 10.18], "Ti100": [4.94, 8.68, 2.54], "Ti101": [7.38, 0.04, 2.01], "Ti102": [5.18, 2.3, 7.91], "Ti103": [2.29, 7.95, 7.55], "Ti104": [6.54, 6.63, 0.21], "Ti105": [10.45, 1.89, 5.76], "Ti106": [2.18, 9.62, 3.31], "Ti107": [7.88, 9.18, 9.34], "Ti108": [8.73, 5.3, 2.02], "Ti109": [9.27, 7.91, 0.89]}}, "gap_in_hse06_ev": 4.27, "gap_in_r2scan_ev": 3.01, "levels": [{"charges": "+4/+3", "above_valence_edge_in_hse06_ev": 2.97, "below_conduction_edge_in_hse06_ev": 1.3, "above_valence_edge_in_r2scan_ev": 2.39}, {"charges": "+3/+2", "above_valence_edge_in_hse06_ev": 3.83, "below_conduction_edge_in_hse06_ev": 0.44, "above_valence_edge_in_r2scan_ev": 2.83}, {"charges": "+2/+1", "above_valence_edge_in_hse06_ev": 3.06, "below_conduction_edge_in_hse06_ev": 1.22, "above_valence_edge_in_r2scan_ev": 2.68, "notes_on_hse06": ["Here a carrier lies mainly on the film's atoms beyond the defect's first neighbours at charge +1, in a trap that the film has anyway or that the defect made, or the defect has moved."]}, {"charges": "+1/0", "above_valence_edge_in_hse06_ev": 3.72, "below_conduction_edge_in_hse06_ev": 0.55, "above_valence_edge_in_r2scan_ev": 3.01, "notes_on_hse06": ["Here a carrier lies mainly on the film's atoms beyond the defect's first neighbours at charge +1 and 0, in a trap that the film has anyway or that the defect made, or the defect has moved."]}, {"charges": "+3/+1", "above_valence_edge_in_hse06_ev": 3.44, "below_conduction_edge_in_hse06_ev": 0.83, "above_valence_edge_in_r2scan_ev": 2.75, "notes_on_hse06": ["Here a carrier lies mainly on the film's atoms beyond the defect's first neighbours at charge +1, in a trap that the film has anyway or that the defect made, or the defect has moved."]}], "vertical_levels": [{"from_charge": "+3", "to_charge": "+4", "above_valence_edge_in_hse06_ev": 1.88, "below_conduction_edge_in_hse06_ev": 2.39}, {"from_charge": "+2", "to_charge": "+3", "above_valence_edge_in_hse06_ev": 2.88, "below_conduction_edge_in_hse06_ev": 1.39}], "u_by_charge_in_hse06_ev": {"+3": 0.85}, "states_in_hse06": [{"charge": "+4", "unpaired_electrons": 0, "lowest_of_the_charges_tried_at_fermi_levels": "below 2.97 eV", "formation_energy_in_r2scan_ev": -12.44, "correction_included_in_hse06_ev": 1.51, "bonds_of_the_added_Ti": "O at 1.86, O at 1.95, O at 1.97, O at 2.03, O at 2.08, O at 2.22, O at 2.28 Å", "Ti_atoms_that_moved_over_1.2_angstrom_and_may_have_moved_the_defect": 1, "unpaired_electrons_tried_in_either_method": [0], "starts": {"HSE06": 1, "r²SCAN": 7}, "largest_force_ev_per_angstrom": 0.027, "relaxed_positions_of_atoms_that_moved_over_0.15_angstrom": {"O1": [8.21, 7.31, 1.95], "O2": [8.06, 8.34, 5.5], "O5": [7.2, 0.15, 5.87], "O6": [9.31, 9.01, 10.85], "O7": [0.35, 2.46, 2.62], "O9": [9.8, 10.3, 5.85], "O13": [8.02, 5.14, 10.86], "O17": [9.98, 7.96, 3.72], "O18": [8.37, 10.8, 8.38], "O22": [8.5, 9.62, 2.95], "O24": [3.53, 8.43, 3.85], "O32": [1.14, 6.4, -0.06], "O35": [1.17, 5.94, 3.89], "O38": [5.89, 7.63, 3.98], "O39": [5.97, 9.99, 2.44], "O49": [8.17, 5.85, 3.91], "O53": [0.19, 10.2, 2.54], "O55": [1.54, -0.37, 0.53], "O56": [0.26, 0.15, 8.64], "O58": [5.69, 7.48, 1.19], "O59": [10.29, 6.27, 1.38], "O60": [1.05, 9.33, 4.74], "O63": [3.42, 9.36, 1.61], "O67": [9.95, 4.31, 3.15], "O68": [1.11, 8.09, 2.28], "O69": [10.45, 3.67, 10.19], "Ti78": [0.7, 7.42, 5.17], "Ti82": [0.82, 10.4, 7.01], "Ti85": [10.02, 10.09, 3.96], "Ti86": [7.73, 7.72, 3.82], "Ti92": [8.05, 9.85, 6.6], "Ti97": [1.14, 4.05, 3.72], "Ti104": [6.43, 6.47, -0.03], "Ti106": [2.19, 9.54, 3.18], "Ti109": [9.94, 8.21, 1.88]}}, {"charge": "+3", "unpaired_electrons": 1, "carriers": "on or beside the defect", "lowest_of_the_charges_tried_at_fermi_levels": "above 2.97 eV and below 3.44 eV", "formation_energy_in_r2scan_ev": -10.05, "correction_included_in_hse06_ev": 1.03, "bonds_of_the_added_Ti": "O at 2.00, O at 2.01, O at 2.11, O at 2.14, O at 2.16, O at 2.17, O at 2.23 Å", "Ti_atoms_that_moved_over_1.2_angstrom_and_may_have_moved_the_defect": 1, "atoms_with_most_spin": [{"atom": "Ti109", "spin": 0.77}], "other_minima": [{"uncorrected_energy_over_this_in_hse06_ev": 0.21, "unpaired_electrons": 1}], "unpaired_electrons_tried_in_either_method": [1], "starts": {"HSE06": 2, "r²SCAN": 8}, "largest_force_ev_per_angstrom": 0.022, "relaxed_positions_of_atoms_that_moved_over_0.15_angstrom": {"O1": [8.12, 7.24, 1.97], "O2": [7.97, 8.39, 5.47], "O6": [9.32, 9.07, 10.72], "O7": [0.37, 2.47, 2.62], "O9": [9.78, 10.32, 5.82], "O13": [8.02, 5.12, 10.86], "O18": [8.35, 10.8, 8.38], "O22": [8.57, 9.62, 2.82], "O24": [3.55, 8.45, 3.87], "O35": [1.12, 5.92, 3.91], "O38": [5.88, 7.57, 3.95], "O39": [5.99, 9.99, 2.47], "O42": [9.17, 0.82, 1.71], "O49": [8.17, 5.79, 3.96], "O53": [0.25, 10.27, 2.51], "O58": [5.64, 7.54, 1.14], "O59": [10.29, 6.21, 1.41], "O60": [1.04, 9.33, 4.73], "O63": [3.42, 9.36, 1.62], "O67": [9.93, 4.26, 3.19], "O68": [1.12, 8.09, 2.35], "O69": [10.49, 3.69, 10.19], "O71": [7.06, 6.51, 7.12], "Ti78": [0.63, 7.38, 5.14], "Ti79": [9.34, 4.59, 5.06], "Ti85": [10.06, 10.04, 3.92], "Ti86": [7.75, 7.61, 3.81], "Ti97": [1.12, 4.01, 3.71], "Ti104": [6.44, 6.51, -0.02], "Ti106": [2.2, 9.53, 3.19], "Ti109": [9.94, 8.3, 1.85]}}, {"charge": "+2", "unpaired_electrons": 0, "carriers": "on or beside the defect", "formation_energy_in_r2scan_ev": -7.22, "correction_included_in_hse06_ev": 0.64, "bonds_of_the_added_Ti": "O at 1.99, O at 2.05, O at 2.05, O at 2.11, O at 2.13, O at 2.24, O at 2.58 Å", "Ti_atoms_that_moved_over_1.2_angstrom_and_may_have_moved_the_defect": 1, "other_minima": [{"uncorrected_energy_over_this_in_hse06_ev": -0.44, "unpaired_electrons": 2, "carriers": "some trapped elsewhere in the film"}], "unpaired_electrons_tried_in_either_method": [0, 2], "starts": {"HSE06": 2, "r²SCAN": 12}, "largest_force_ev_per_angstrom": 0.019, "relaxed_positions_of_atoms_that_moved_over_0.15_angstrom": {"O1": [7.82, 7.02, 1.81], "O2": [7.85, 8.41, 5.38], "O6": [9.32, 9.03, 10.67], "O17": [9.82, 7.86, 3.8], "O18": [8.34, 10.78, 8.37], "O22": [8.49, 9.5, 2.7], "O24": [3.54, 8.48, 3.91], "O35": [1.09, 5.89, 3.92], "O39": [5.93, 10.07, 2.49], "O49": [8.21, 5.8, 3.92], "O53": [0.24, 10.28, 2.46], "O59": [10.25, 6.23, 1.4], "O60": [1.0, 9.3, 4.73], "O67": [9.92, 4.2, 3.16], "O68": [1.13, 8.07, 2.41], "Ti78": [0.61, 7.34, 5.11], "Ti79": [9.33, 4.58, 5.01], "Ti85": [10.05, 9.95, 3.84], "Ti86": [7.77, 7.63, 3.72], "Ti109": [10.0, 8.41, 1.84]}}, {"charge": "+1", "unpaired_electrons": 1, "carriers": "some trapped elsewhere in the film", "lowest_of_the_charges_tried_at_fermi_levels": "above 3.44 eV and below 3.72 eV", "formation_energy_in_r2scan_ev": -4.54, "correction_included_in_hse06_ev": 0.36, "bonds_of_the_added_Ti": "O at 1.96, O at 2.03, O at 2.11, O at 2.13, O at 2.14, O at 2.24, O at 2.36 Å", "atoms_with_most_spin": [{"atom": "Ti97", "spin": 0.81, "from_the_added_atom_angstrom": 5.2, "bonds": "O at 1.96, O at 1.96, O at 2.02, O at 2.10, O at 2.12, O at 2.13 Å"}, {"atom": "Ti86", "spin": -0.8, "from_the_added_atom_angstrom": 3.0, "bonds": "O at 1.92, O at 1.99, O at 2.05, O at 2.06, O at 2.11, O at 2.27 Å"}, {"atom": "Ti109", "spin": 0.79}], "trapped_pairs": [{"what": "a pair of electrons", "mainly_on": [{"atom": "Ti86", "share": 0.7, "from_the_added_atom_angstrom": 3.0, "bonds": "O at 1.92, O at 1.99, O at 2.05, O at 2.06, O at 2.11, O at 2.27 Å"}]}], "other_minima": [{"uncorrected_energy_over_this_in_hse06_ev": 0.02, "unpaired_electrons": 3}, {"uncorrected_energy_over_this_in_hse06_ev": 0.18, "unpaired_electrons": 1}, {"uncorrected_energy_over_this_in_hse06_ev": 0.27, "unpaired_electrons": 3}], "unpaired_electrons_tried_in_either_method": [1, 3], "starts": {"HSE06": 4, "r²SCAN": 11}, "largest_force_ev_per_angstrom": 0.029, "relaxed_positions_of_atoms_that_moved_over_0.15_angstrom": {"O1": [7.93, 7.03, 1.72], "O2": [7.83, 8.43, 5.42], "O6": [9.32, 9.1, 10.68], "O18": [8.34, 10.79, 8.39], "O19": [2.82, 0.14, 4.07], "O22": [8.5, 9.54, 2.7], "O24": [3.41, 8.37, 3.84], "O32": [1.18, 6.42, -0.07], "O35": [1.09, 6.01, 3.86], "O38": [5.71, 7.54, 3.98], "O39": [5.93, 10.03, 2.54], "O49": [8.2, 5.71, 3.82], "O50": [1.56, 4.43, 1.86], "O53": [0.2, 10.24, 2.5], "O55": [1.57, -0.29, 0.52], "O58": [5.56, 7.65, 1.11], "O59": [10.27, 6.2, 1.33], "O60": [0.97, 9.28, 4.69], "O62": [3.79, 5.48, 4.15], "O63": [3.4, 9.37, 1.63], "O67": [9.97, 4.18, 3.12], "O68": [1.07, 8.1, 2.19], "Ti75": [3.12, 1.34, 5.32], "Ti78": [0.63, 7.33, 5.06], "Ti84": [4.14, 6.93, 5.02], "Ti85": [10.01, 9.96, 3.89], "Ti86": [7.74, 7.64, 3.68], "Ti106": [2.14, 9.5, 3.11], "Ti109": [9.93, 8.28, 1.73]}}, {"charge": "0", "unpaired_electrons": 4, "carriers": "some trapped elsewhere in the film", "lowest_of_the_charges_tried_at_fermi_levels": "above 3.72 eV", "formation_energy_in_r2scan_ev": -1.53, "bonds_of_the_added_Ti": "O at 1.96, O at 2.02, O at 2.11, O at 2.13, O at 2.14, O at 2.23, O at 2.33 Å", "atoms_with_most_spin": [{"atom": "Ti97", "spin": 0.86, "from_the_added_atom_angstrom": 5.1, "bonds": "O at 1.97, O at 1.97, O at 2.03, O at 2.11, O at 2.12, O at 2.13 Å"}, {"atom": "Ti86", "spin": 0.82, "from_the_added_atom_angstrom": 3.0, "bonds": "O at 1.92, O at 1.99, O at 2.03, O at 2.05, O at 2.14, O at 2.26 Å"}, {"atom": "Ti89", "spin": 0.82, "from_the_added_atom_angstrom": 5.1, "bonds": "O at 2.01, O at 2.04, O at 2.05, O at 2.10, O at 2.12, O at 2.12, O at 2.16 Å"}, {"atom": "Ti109", "spin": 0.8}], "other_minima": [{"uncorrected_energy_over_this_in_hse06_ev": 0.0, "unpaired_electrons": 2}, {"uncorrected_energy_over_this_in_hse06_ev": 0.22, "unpaired_electrons": 2}, {"uncorrected_energy_over_this_in_hse06_ev": 0.68, "unpaired_electrons": 0}], "unpaired_electrons_tried_in_either_method": [0, 2, 4], "starts": {"HSE06": 7, "r²SCAN": 17}, "largest_force_ev_per_angstrom": 0.025, "relaxed_positions_of_atoms_that_moved_over_0.15_angstrom": {"O1": [7.95, 7.05, 1.73], "O2": [7.82, 8.41, 5.43], "O6": [9.33, 9.06, 10.66], "O17": [9.84, 7.87, 3.71], "O18": [8.35, 10.78, 8.41], "O19": [2.82, 0.13, 4.08], "O22": [8.5, 9.52, 2.71], "O24": [3.4, 8.36, 3.84], "O32": [1.19, 6.42, -0.09], "O35": [1.12, 6.03, 3.84], "O38": [5.71, 7.51, 3.99], "O39": [5.94, 9.99, 2.53], "O49": [8.17, 5.7, 3.83], "O50": [1.59, 4.44, 1.84], "O53": [0.2, 10.23, 2.5], "O55": [1.6, -0.27, 0.53], "O58": [5.57, 7.62, 1.12], "O59": [10.28, 6.21, 1.31], "O60": [0.97, 9.26, 4.69], "O62": [3.79, 5.47, 4.16], "O63": [3.4, 9.36, 1.63], "O67": [9.99, 4.24, 3.11], "O68": [1.08, 8.11, 2.17], "Ti75": [3.1, 1.33, 5.32], "Ti78": [0.62, 7.32, 5.05], "Ti79": [9.32, 4.57, 4.94], "Ti84": [4.12, 6.92, 5.03], "Ti85": [10.0, 9.95, 3.88], "Ti86": [7.71, 7.63, 3.68], "Ti106": [2.13, 9.5, 3.11], "Ti109": [9.93, 8.27, 1.73]}}]}